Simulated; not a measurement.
{"formula": "AgCrO4", "space_group": "C2/m", "property": "band gap", "method": {"name": "HSE06, without phonons or spin–orbit coupling", "program": "dft", "known_error": "We have no test on such magnets, and in our tests on 44 magnetic insulators of 3d metals HSE06 missed the measured gap by 0.7 eV on average."}, "notes": ["Whether the gap is direct is judged in the zone of the magnetic cell, which is twice as large as the crystal's primitive cell and folds its bands.", "The remaining notes are on the crystal's structure and ground state.", "r²SCAN+rVV10 can choose the wrong magnetic order, or give one to a crystal that really has none."], "values": {"band_gap_eV": 1.86, "gap_type": "indirect", "least_direct_gap_eV": 1.97, "sizes_of_the_largest_moments_within_atomic_spheres_μB": {"Ag": 0.52}}, "structure": {"cell": {"a": 10.656, "b": 6.641, "c": 5.129, "beta": 115.52}, "sites": [["Ag", "4g", 0, 0.2491, 0], ["Cr", "4i", 0.1963, 0, 0.6214], ["O", "4i", 0.1224, 0, 0.2504], ["O", "4i", 0.3751, 0, 0.7704], ["O", "8j", 0.1451, 0.197, 0.7235]], "relaxed_in": "r²SCAN+rVV10", "starting_structure": "a calculated one from the Alexandria database"}, "ground_state": {"method": "r²SCAN+rVV10", "program": "dft", "energy_above_hull_meV_per_atom": 75, "band_gap_eV": 0.55, "magnetic_order": "antiferromagnetic"}, "notes_on_the_results": {"notes": ["The remaining notes are on the crystal's structure and ground state.", "The crystal's relaxation began in space group C2/c with 12 atoms in the primitive cell, and didn't keep that symmetry.", "Another structure of this formula, one from the Materials Project in space group Cmcm, lies 16 meV per atom below the crystal."]}, "run_times": {"this_property": ["HSE06 single point with band energies (24 atoms, 24 k-points, bands at 8 k-points, spin-polarised): 85 s on 16 vCPUs (Intel Xeon)."]}}